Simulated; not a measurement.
{"formula": "RbAuO2", "space_group": "Cmcm", "property": "electric field gradients and quadrupole couplings", "method": {"name": "r²SCAN", "program": "dft", "known_error": "These runs use's own PAW data, which differ from the ground state's."}, "notes": ["The gradients are for atoms at rest. Vzz is the tensor's principal value of largest size. A coupling is the size of eQVzz/h, for the isotope's tabulated quadrupole moment Q (Stone, IAEA, INDC(NDS)-0833, 2021).", "Spin–orbit coupling is left out, which can move the gradients at and beside Au. In our tests it moved some heavy elements' by next to nothing, and Bi's in Bi₂Se₃ by over half.", "The remaining notes are on the crystal's structure and ground state.", "In our tests on compounds of Rh, Ir, Pd, Pt or Au with oxygen or a halogen, the gap in r²SCAN was typically 30 to 50% narrower than HSE06's, which may itself be too wide."], "caution": "Some of these results are doubtful; see the notes after them.", "structure": {"cell": {"a": 4.674, "b": 12.279, "c": 6.034}, "sites": [["Rb", "4c", 0, 0.2, 0.25], ["Au", "4c", 0, 0.4975, 0.25], ["O", "8f", 0, 0.3921, -0.0048]], "relaxed_in": "r²SCAN", "starting_structure": "a measured one from the Crystallography Open Database"}, "values": {"sites": {"Rb": {"Vzz_1e21_V_per_m2": -1.23, "asymmetry": 0.89, "isotope": "87Rb", "quadrupole_coupling_size_MHz": 3.97, "highest_NQR_line_MHz": 2.23}, "Au": {"Vzz_1e21_V_per_m2": -13.4, "asymmetry": 0.62, "Vzz_axis": "along c", "isotope": "197Au", "quadrupole_coupling_size_MHz": 177, "highest_NQR_line_MHz": 94.1}, "O": {"Vzz_1e21_V_per_m2": -14.2, "asymmetry": 0.36, "isotope": "17O", "quadrupole_coupling_size_MHz": 8.82, "highest_NQR_line_MHz": 2.58}}}, "ground_state": {"method": "r²SCAN", "program": "dft", "energy_above_hull_meV_per_atom": 0, "magnetic_order": "none"}, "notes_on_the_results": {"notes": ["By Löwdin's projections in the DFT code, Au's d orbitals hold 9.00 electrons, and dxy + dx²−y² − (dxz + dyz)/2 − dz² is +0.39, with z along the axis of Vzz. These counts move charge from anions to cations, so they compare only between sites with like neighbours, and to about 0.03 electron. A positive imbalance makes Vzz more positive, but uneven p orbitals, which aren't counted, often outweigh it.", "The gradient at Au is less sure than the known error says. Those of linear gold(I) were 11 to 38% too small, and those of square-planar gold(III) up to 1.9 mm/s off, most of all where the measured one is near zero.", "Where the asymmetry is near 1, Vzz's sign and axis say little."]}, "run_times": {"this_property": ["r²SCAN single point with electric field gradients (8 atoms, 216 k-points): 10 s on 4 vCPUs (Intel Xeon).", "r²SCAN single point (8 atoms, 216 k-points): 7 s on 4 vCPUs (AMD EPYC).", "Together these used 68 vCPU-seconds."]}}